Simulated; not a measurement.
{"formula": "C15H9N", "space_group": "Fdd2", "property": "effective masses", "method": {"name": "r²SCAN+rVV10 without spin–orbit coupling or phonons, as the bare bands' conductivity masses, averaged over each edge's carriers at 300 K", "program": "The DFT code and BoltzTraP2 26.3.1", "known_error": "We have no test on crystals of molecules, whose masses depend strongly on the functional, and whose real carriers often hop as small polarons."}, "notes": ["A carrier's mass is the harmonic mean over directions.", "The distance to the next band is the least at one k-point, among the states within 0.1 eV of the edge.", "Values are capped at 50 mₑ. A heavier mass is only rough, and the interpolation's noise can make it far too light.", "Coordinates of k are in the reciprocal axes of the conventional cell.", "The remaining notes are on the crystal's structure and ground state.", "In a crystal of molecules, the gap in r²SCAN+rVV10 was typically 35 to 45% narrower than by G₀W₀ in our tests."], "structure": {"cell": {"a": 7.525, "b": 17.197, "c": 15.488}, "sites": [["C", "8a", 0, 0, 0], ["C", "8a", 0, 0, 0.0784], ["C", "8a", 0, 0, 0.1696], ["C", "8a", 0, 0, 0.351], ["C", "8a", 0, 0, 0.4426], ["C", "8a", 0, 0, 0.5207], ["C", "8a", 0, 0, 0.9088], ["C", "16b", 0.0174, 0.4301, 0.7158], ["C", "16b", 0.0183, 0.4301, 0.8049], ["C", "16b", 0.0289, 0.0651, 0.7723], ["C", "16b", 0.03, 0.0684, 0.8616], ["H", "8a", 0, 0, 0.5905], ["H", "16b", 0.0312, 0.3757, 0.6814], ["H", "16b", 0.034, 0.3757, 0.8393], ["H", "16b", 0.0536, 0.1232, 0.8941], ["H", "16b", 0.0539, 0.1177, 0.7356], ["N", "8a", 0, 0, 0.7271]], "relaxed_in": "r²SCAN+rVV10", "starting_structure": "a measured one from the Crystallography Open Database"}, "values": {"electron_mass_mₑ": 1.5, "electron_masses_by_direction_mₑ": {"along c": 0.62, "along a": 3.9, "along b": 7.7}, "electron_density_of_states_mass_mₑ": 3.6, "effective_density_of_conduction_states_at_300_K_per_cm3": 1.7e+20, "conduction_bottom_at": "zone-boundary point k = (0, 1, 0)", "distance_to_the_next_conduction_band_eV": 0.0, "hole_mass_mₑ": 1.0, "hole_masses_by_direction_mₑ": {"along c": 0.43, "along a": 1.5, "along b": "over 50"}, "hole_density_of_states_mass_mₑ": 3.6, "effective_density_of_valence_states_at_300_K_per_cm3": 1.7e+20, "valence_top_at": "zone-boundary point k = (0, 0, 1)", "distance_to_the_next_valence_band_eV": 0.0}, "ground_state": {"method": "r²SCAN+rVV10", "program": "dft", "energy_above_hull_meV_per_atom": 345, "magnetic_order": "none"}, "notes_on_the_results": {"notes": ["Two bands meet at the conduction bottom, to within 5 meV.", "Holes, whose edge lies at the zone-boundary point k = (0, 0, 1): 0.43 mₑ along c, 1.51 along a and 420 along b, with a harmonic mean of 1.00. Their density-of-states mass, with all bands and valleys, is 3.64 mₑ. Two bands meet at the edge, to within 5 meV.", "The remaining notes are on the crystal's structure and ground state.", "Its volume ends 5% smaller than in the measured structure from which it began. The calculation leaves out thermal and zero-point expansion."]}, "run_times": {"this_property": ["r²SCAN+rVV10 single point with band energies, 6 runs (50 atoms, 3×3×3 k-mesh): from 7 s (bands at 1 k-point) to 59 s (bands at 320 k-points) on 16 vCPUs, summing to 3.4 min.", "BoltzTraP2, band interpolation and Boltzmann transport (50 atoms, 4 bands, 410 irreducible k-points): 3 s on 4 vCPUs (AMD EPYC).", "Together these used 54 vCPU-minutes."]}}